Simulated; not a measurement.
{"formula": "Ag3Al", "space_group": "R3", "property": "plasma frequency and Fermi velocity", "method": {"name": "r²SCAN", "program": "The DFT code and BoltzTraP2 26.3.1", "known_error": "In our tests on 28 metals, its plasma frequencies missed the measured ones by 13% in the median and were mostly too high, most of all in the magnets Fe and FeSn, at 1.7 and 2.6 times the measured."}, "notes": ["BoltzTraP2 interpolated the bands from 2300 irreducible k-points. The sums over the Fermi surface are at 300 K, without spin–orbit coupling. The plasma frequency is Drude's, unscreened. All electrons are taken to have one mean free path λ, which isn't calculated. Correlations that make electrons heavier are left out."], "values": {"plasma_frequency_eV": 3.53, "rms_fermi_velocity_1e5_m_per_s": 7.11, "resistivity_times_mean_free_path_1e-16_ohm_m2": 29.1, "lowest_plasma_frequency_eV": 3.52, "highest_plasma_frequency_eV": 3.53, "resistivity_times_mean_free_path_along_best_axis_1e-16_ohm_m2": 29.1, "resistivity_times_mean_free_path_along_worst_axis_1e-16_ohm_m2": 29.2}, "structure": {"cell": {"a": 9.855, "c": 11.961}, "sites": [["Ag", "9b", 0.008, 0.8345, 0], ["Ag", "9b", 0.0539, 0.1922, 0.6162], ["Ag", "9b", 0.0938, 0.3468, 0.8328], ["Ag", "9b", 0.1266, 0.7481, 0.439], ["Ag", "9b", 0.1904, 0.0601, 0.3846], ["Al", "3a", 0, 0, 0.1847], ["Al", "3a", 0, 0, 0.8157], ["Al", "9b", 0.0323, 0.5783, 0.8963]], "relaxed_in": "r²SCAN", "starting_structure": "a calculated one from the Materials Project"}, "ground_state": {"method": "r²SCAN", "program": "dft", "energy_above_hull_meV_per_atom": 0, "magnetic_order": "none"}, "notes_on_the_results": {"notes": ["The plasma frequency is 3.53 eV in the ab plane and 3.52 along c, with a root mean square of 3.53. On their own k-mesh, these sums have 0.16 states per eV and atom at the Fermi level.", "The resistivity times λ is 29.1 × 10⁻¹⁶ Ω m² in the ab plane and 29.2 along c, with a harmonic mean of 29.1."]}, "run_times": {"this_property": ["r²SCAN single point with band energies, 2 runs (20 atoms, 128 k-points): 79 s (bands at 46 k-points) and 10 min (bands at 320 k-points) on 4 vCPUs (Intel Xeon).", "r²SCAN single point with band energies, 10 runs (20 atoms, 128 k-points): from 35 s (bands at 120 k-points) to 2.2 min (bands at 446 k-points) on 16 vCPUs, summing to 15 min.", "r²SCAN single point with band energies (20 atoms, 128 k-points, bands at 575 k-points): 7 s on one H100 GPU.", "BoltzTraP2, band interpolation and Boltzmann transport, 5 runs (20 atoms, 9 bands): from 4 s (46 irreducible k-points) to 26 s (2,300 irreducible k-points) on 4 vCPUs (Intel Xeon), summing to 46 s.", "Together these used 4.8 vCPU-hours and 7 s of an H100."]}}